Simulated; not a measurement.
{"formula": "HfTaCr4", "space_group": "F-43m", "property": "surface energy and work function", "of": {"face": "(1 1 1)", "terminations": ["Ta, with Cr at 0.50 Å beneath it as cut", "3 Cr, with Hf at 1.51 Å beneath it as cut"]}, "method": {"name": "r²SCAN on a slab", "program": "dft", "known_error": "In our r²SCAN tests, work functions were 0.2 eV too low on average and up to 0.7 (37 faces of 16 crystals), and five elements' mean surface energies within 21% of measurement; compounds' are untested."}, "notes": ["The slab has no spin, so any moment that Cr would take up at the face is left out.", "The surface stress is rough: in our test on one face of a metal, it went from 0.8 to 1.9 N/m with the mesh and the thickness.", "The cut breaks 28.5 Ta–Cr (2.89 Å), 14.3 Cr–Cr (2.46 Å), 14.3 Hf–Cr (2.89 Å) and 4.8 Hf–Ta (3.02 Å) bonds per nm², for the two new faces together.", "The slab's two sides differ, so its energy and stress are their means, and any pair of numbers is in the order of the terminations.", "The slab is bare and stoichiometric. A learned potential (PET-OMat) chose its cut and starting positions, from which r²SCAN relaxed it, with its middle held. A reconstruction may have been missed, and no other thickness was tried.", "The values leave out spin–orbit coupling.", "The remaining notes are on the crystal's structure and ground state.", "r²SCAN puts the magnetic metals Cr, Fe and Co too low in energy beside many of their compounds, so one that has been made can seem unstable, most of all where that element is among its competing phases."], "values": {"mean_surface_energy_J_per_m2": 3.59, "work_function_eV": [4.09, 4.96], "mean_tensile_surface_stress_averaged_over_directions_N_per_m": 1.5, "outer_atoms_move_out_from_slab_middle_A": [{"Ta": -0.23}, {"Cr": -0.1}]}, "structure": {"cell": {"a": 6.97}, "sites": [["Hf", "4a", 0, 0, 0], ["Ta", "4c", 0.25, 0.25, 0.25], ["Cr", "16e", 0.6248, 0.6248, 0.6248]], "relaxed_in": "r²SCAN", "starting_structure": "a calculated one, made by putting other elements into a structure from the Materials Project or the Crystallography Open Database and relaxing it with the learned potential PET-OMat", "slab": {"atoms": 24, "thickness_A": 16.1, "surface_cell": {"a": 4.93, "b": 4.93, "gamma": 120.0}}}, "ground_state": {"method": "r²SCAN", "program": "dft", "energy_above_hull_meV_per_atom": 66, "magnetic_order": "none"}, "notes_on_the_results": {"notes": ["Another cut of this face gives 3.43 J/m², as the mean of its two sides."]}, "run_times": {"this_property": ["The learned potential PET-OMat, first guess at the structure, which DFT may not use (6 atoms): 9 s on 4 vCPUs (AMD EPYC).", "The learned potential PET-OMat, screening and relaxations of candidate slabs, 3 runs (at most 112 atoms): from 45 s (1 face) to 2.5 min (7 faces) on 16 vCPUs, summing to 4.3 min.", "r²SCAN relaxation in a fixed cell, 7 runs (cell with vacuum): from 21 s (24 atoms, 64 k-points, 6 steps) to 6.2 min (48 atoms, 32 k-points, 11 steps) on 16 vCPUs, summing to 18 min.", "r²SCAN single point, 10 runs: from 17 s (24 atoms, 121 k-points, cell with vacuum) to 4.6 min (48 atoms, 66 k-points, cell with vacuum) on 16 vCPUs, summing to 19 min.", "r²SCAN single point, 3 runs (6 atoms): from 68 s (2,057 k-points) to 87 s (2,376 k-points) on 4 vCPUs, summing to 3.8 min.", "Together these used 11 vCPU-hours.", "These runs were for 7 cuts of its faces together."]}}